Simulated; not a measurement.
{"series": "Monolayers of SnS's type, with Sn and X above, Sn and Se below", "what_changes": "the element X", "about": "These values are gathered from the members' own records, and the series may have further members that aren't given here. A pair of members is compared in the methods that have both. The methods disagree on it if two put it in opposite orders, each by more than any stated margin, and it's otherwise too close to tell if one is within that margin. Signs are counted likewise. A percentage is null where the mean size is within the margin. Agreement between methods doesn't show that they're right.", "quantities": [{"quantity": "the size of the polarisation along x, in pC/m", "methods_and_checks": ["Plane-wave PAW DFT in VASP, for free-standing layers with static nuclei, each in its method's own structure. Any values in HSE06 or the RPA are instead single points on the r²SCAN+rVV10 structures. Each layer's type of structure is assumed, and it may never have been made in that form. The layer has two puckered planes, in a rectangular cell of 4 atoms. Its polar shift is the metals' along x (armchair), against the chalcogens that they face across the layer. The barrier is the top of the path over the polar form, with that form's lattice held. A free lattice could instead turn its polar axis by way of the form with the shift along the diagonal, which lies far lower. Polarisations, energies and gaps weren't checked against measurements. r²SCAN+rVV10's polar displacements are 21% off those measured in bulk crystals."], "members": [{"member": "SnSe", "r²SCAN+rVV10": 306.0, "r²SCAN": 348.0, "HSE06": 303.0, "PBEsol": 0.0, "LDA": 0.0}, {"member": "Sn₂SSe (Sn and S above, Sn and Se below)", "note": "In PBEsol and LDA its energies are single points with 20×20 k-points, which is finer than in most cases.", "r²SCAN+rVV10": 333.0, "r²SCAN": 373.0, "PBEsol": 177.0, "LDA": 172.0, "HSE06": 331.0}], "agreement": {"margin": 2.0, "all methods": {"on_each_member's_sign": {"agree": 1, "disagree": 0, "too_close_to_tell": 1}, "on_each_pair's_order": {"agree": 1, "disagree": 0}}, "r²SCAN against r²SCAN+rVV10": {"on_each_member's_sign": {"agree": 2, "disagree": 0}, "on_each_pair's_order": {"agree": 1, "disagree": 0}, "mean_difference": 41.0, "mean_absolute_difference_as_percent_of_the_mean_size": 12.8, "mean_absolute_difference_in_changes_between_members_as_percent_of_their_mean_size": 7.4}, "HSE06 against r²SCAN+rVV10": {"on_each_member's_sign": {"agree": 2, "disagree": 0}, "on_each_pair's_order": {"agree": 1, "disagree": 0}, "mean_difference": -2.5, "mean_absolute_difference_as_percent_of_the_mean_size": 0.8, "mean_absolute_difference_in_changes_between_members_as_percent_of_their_mean_size": 3.7}, "PBEsol against r²SCAN+rVV10": {"on_each_member's_sign": {"agree": 1, "disagree": 0, "too_close_to_tell": 1}, "on_each_pair's_order": {"agree": 1, "disagree": 0}, "mean_difference": -231.0, "mean_absolute_difference_as_percent_of_the_mean_size": 72.3, "mean_absolute_difference_in_changes_between_members_as_percent_of_their_mean_size": 555.6}, "LDA against r²SCAN+rVV10": {"on_each_member's_sign": {"agree": 1, "disagree": 0, "too_close_to_tell": 1}, "on_each_pair's_order": {"agree": 1, "disagree": 0}, "mean_difference": -234.0, "mean_absolute_difference_as_percent_of_the_mean_size": 73.1, "mean_absolute_difference_in_changes_between_members_as_percent_of_their_mean_size": 537.0}}}, {"quantity": "the barrier to uniform reversal with the lattice held, in meV per cell", "methods_and_checks": ["Plane-wave PAW DFT in VASP, for free-standing layers with static nuclei, each in its method's own structure. Any values in HSE06 or the RPA are instead single points on the r²SCAN+rVV10 structures. Each layer's type of structure is assumed, and it may never have been made in that form. The layer has two puckered planes, in a rectangular cell of 4 atoms. Its polar shift is the metals' along x (armchair), against the chalcogens that they face across the layer. The barrier is the top of the path over the polar form, with that form's lattice held. A free lattice could instead turn its polar axis by way of the form with the shift along the diagonal, which lies far lower. Polarisations, energies and gaps weren't checked against measurements. r²SCAN+rVV10's polar displacements are 21% off those measured in bulk crystals."], "members": [{"member": "SnSe", "r²SCAN+rVV10": 66.63, "r²SCAN": 114.68, "HSE06": 58.39, "RPA@PBEsol": 64.61}, {"member": "Sn₂SSe (Sn and S above, Sn and Se below)", "note": "In PBEsol and LDA its energies are single points with 20×20 k-points, which is finer than in most cases.", "r²SCAN+rVV10": 117.92, "r²SCAN": 193.12, "PBEsol": 8.27, "LDA": 6.62, "HSE06": 111.83}], "agreement": {"margin": 0.5, "all methods": {"on_each_member's_sign": {"agree": 2, "disagree": 0}, "on_each_pair's_order": {"agree": 1, "disagree": 0}}, "r²SCAN against r²SCAN+rVV10": {"on_each_member's_sign": {"agree": 2, "disagree": 0}, "on_each_pair's_order": {"agree": 1, "disagree": 0}, "mean_difference": 61.6, "mean_absolute_difference_as_percent_of_the_mean_size": 66.8, "mean_absolute_difference_in_changes_between_members_as_percent_of_their_mean_size": 52.9}, "HSE06 against r²SCAN+rVV10": {"on_each_member's_sign": {"agree": 2, "disagree": 0}, "on_each_pair's_order": {"agree": 1, "disagree": 0}, "mean_difference": -7.16, "mean_absolute_difference_as_percent_of_the_mean_size": 7.8, "mean_absolute_difference_in_changes_between_members_as_percent_of_their_mean_size": 4.2}}}, {"quantity": "the energy with no polar shift over the polar form's, on that form's lattice, in meV per cell", "methods_and_checks": ["Plane-wave PAW DFT in VASP, for free-standing layers with static nuclei, each in its method's own structure. Any values in HSE06 or the RPA are instead single points on the r²SCAN+rVV10 structures. Each layer's type of structure is assumed, and it may never have been made in that form. The layer has two puckered planes, in a rectangular cell of 4 atoms. Its polar shift is the metals' along x (armchair), against the chalcogens that they face across the layer. The barrier is the top of the path over the polar form, with that form's lattice held. A free lattice could instead turn its polar axis by way of the form with the shift along the diagonal, which lies far lower. Polarisations, energies and gaps weren't checked against measurements. r²SCAN+rVV10's polar displacements are 21% off those measured in bulk crystals."], "members": [{"member": "SnSe", "r²SCAN+rVV10": 77.41, "r²SCAN": 152.32, "PBEsol": 0.0, "LDA": 0.0, "HSE06": 68.54}, {"member": "Sn₂SSe (Sn and S above, Sn and Se below)", "note": "In PBEsol and LDA its energies are single points with 20×20 k-points, which is finer than in most cases.", "r²SCAN+rVV10": 139.88, "r²SCAN": 234.69, "PBEsol": 13.9, "LDA": 11.03, "HSE06": 130.19}], "agreement": {"margin": 0.5, "all methods": {"on_each_member's_sign": {"agree": 1, "disagree": 0, "too_close_to_tell": 1}, "on_each_pair's_order": {"agree": 1, "disagree": 0}}, "r²SCAN against r²SCAN+rVV10": {"on_each_member's_sign": {"agree": 2, "disagree": 0}, "on_each_pair's_order": {"agree": 1, "disagree": 0}, "mean_difference": 84.9, "mean_absolute_difference_as_percent_of_the_mean_size": 78.1, "mean_absolute_difference_in_changes_between_members_as_percent_of_their_mean_size": 31.9}, "PBEsol against r²SCAN+rVV10": {"on_each_member's_sign": {"agree": 1, "disagree": 0, "too_close_to_tell": 1}, "on_each_pair's_order": {"agree": 1, "disagree": 0}, "mean_difference": -102.0, "mean_absolute_difference_as_percent_of_the_mean_size": 93.6, "mean_absolute_difference_in_changes_between_members_as_percent_of_their_mean_size": 77.7}, "LDA against r²SCAN+rVV10": {"on_each_member's_sign": {"agree": 1, "disagree": 0, "too_close_to_tell": 1}, "on_each_pair's_order": {"agree": 1, "disagree": 0}, "mean_difference": -103.0, "mean_absolute_difference_as_percent_of_the_mean_size": 94.9, "mean_absolute_difference_in_changes_between_members_as_percent_of_their_mean_size": 82.3}, "HSE06 against r²SCAN+rVV10": {"on_each_member's_sign": {"agree": 2, "disagree": 0}, "on_each_pair's_order": {"agree": 1, "disagree": 0}, "mean_difference": -9.28, "mean_absolute_difference_as_percent_of_the_mean_size": 8.5, "mean_absolute_difference_in_changes_between_members_as_percent_of_their_mean_size": 1.3}}}, {"quantity": "the polar shift along x, in Å", "methods_and_checks": ["Plane-wave PAW DFT in VASP, for free-standing layers with static nuclei, each in its method's own structure. Any values in HSE06 or the RPA are instead single points on the r²SCAN+rVV10 structures. Each layer's type of structure is assumed, and it may never have been made in that form. The layer has two puckered planes, in a rectangular cell of 4 atoms. Its polar shift is the metals' along x (armchair), against the chalcogens that they face across the layer. The barrier is the top of the path over the polar form, with that form's lattice held. A free lattice could instead turn its polar axis by way of the form with the shift along the diagonal, which lies far lower. Polarisations, energies and gaps weren't checked against measurements. r²SCAN+rVV10's polar displacements are 21% off those measured in bulk crystals."], "members": [{"member": "SnSe", "r²SCAN+rVV10": 0.364, "r²SCAN": 0.443, "PBEsol": 0.007, "LDA": 0.003}, {"member": "Sn₂SSe (Sn and S above, Sn and Se below)", "note": "In PBEsol and LDA its energies are single points with 20×20 k-points, which is finer than in most cases.", "r²SCAN+rVV10": 0.42, "r²SCAN": 0.499, "PBEsol": 0.195, "LDA": 0.181}], "agreement": {"margin": 0.01, "all methods": {"on_each_member's_sign": {"agree": 1, "disagree": 0, "too_close_to_tell": 1}, "on_each_pair's_order": {"agree": 1, "disagree": 0}}, "r²SCAN against r²SCAN+rVV10": {"on_each_member's_sign": {"agree": 2, "disagree": 0}, "on_each_pair's_order": {"agree": 1, "disagree": 0}, "mean_difference": 0.079, "mean_absolute_difference_as_percent_of_the_mean_size": 20.2, "mean_absolute_difference_in_changes_between_members_as_percent_of_their_mean_size": 0.0}, "PBEsol against r²SCAN+rVV10": {"on_each_member's_sign": {"agree": 1, "disagree": 0, "too_close_to_tell": 1}, "on_each_pair's_order": {"agree": 1, "disagree": 0}, "mean_difference": -0.291, "mean_absolute_difference_as_percent_of_the_mean_size": 74.2, "mean_absolute_difference_in_changes_between_members_as_percent_of_their_mean_size": 235.7}, "LDA against r²SCAN+rVV10": {"on_each_member's_sign": {"agree": 1, "disagree": 0, "too_close_to_tell": 1}, "on_each_pair's_order": {"agree": 1, "disagree": 0}, "mean_difference": -0.3, "mean_absolute_difference_as_percent_of_the_mean_size": 76.5, "mean_absolute_difference_in_changes_between_members_as_percent_of_their_mean_size": 217.9}}}, {"quantity": "the gap, in eV", "methods_and_checks": ["Plane-wave PAW DFT in VASP, for free-standing layers with static nuclei, each in its method's own structure. Any values in HSE06 or the RPA are instead single points on the r²SCAN+rVV10 structures. Each layer's type of structure is assumed, and it may never have been made in that form. The layer has two puckered planes, in a rectangular cell of 4 atoms. Its polar shift is the metals' along x (armchair), against the chalcogens that they face across the layer. The barrier is the top of the path over the polar form, with that form's lattice held. A free lattice could instead turn its polar axis by way of the form with the shift along the diagonal, which lies far lower. Polarisations, energies and gaps weren't checked against measurements. r²SCAN+rVV10's polar displacements are 21% off those measured in bulk crystals."], "members": [{"member": "SnSe", "r²SCAN+rVV10": 1.376, "r²SCAN": 1.476, "PBEsol": 0.643, "PBEsol with spin–orbit coupling": 0.599, "LDA": 0.598, "HSE06": 1.61}, {"member": "Sn₂SSe (Sn and S above, Sn and Se below)", "note": "In PBEsol and LDA its energies are single points with 20×20 k-points, which is finer than in most cases.", "r²SCAN+rVV10": 1.558, "r²SCAN": 1.637, "PBEsol": 0.905, "PBEsol with spin–orbit coupling": 0.814, "LDA": 0.868, "HSE06": 1.814}], "agreement": {"margin": 0.02, "all methods": {"on_each_member's_sign": {"agree": 2, "disagree": 0}, "on_each_pair's_order": {"agree": 1, "disagree": 0}}, "r²SCAN against r²SCAN+rVV10": {"on_each_member's_sign": {"agree": 2, "disagree": 0}, "on_each_pair's_order": {"agree": 1, "disagree": 0}, "mean_difference": 0.0895, "mean_absolute_difference_as_percent_of_the_mean_size": 6.1, "mean_absolute_difference_in_changes_between_members_as_percent_of_their_mean_size": 11.5}, "PBEsol against r²SCAN+rVV10": {"on_each_member's_sign": {"agree": 2, "disagree": 0}, "on_each_pair's_order": {"agree": 1, "disagree": 0}, "mean_difference": -0.693, "mean_absolute_difference_as_percent_of_the_mean_size": 47.2, "mean_absolute_difference_in_changes_between_members_as_percent_of_their_mean_size": 44.0}, "PBEsol with spin–orbit coupling against r²SCAN+rVV10": {"on_each_member's_sign": {"agree": 2, "disagree": 0}, "on_each_pair's_order": {"agree": 1, "disagree": 0}, "mean_difference": -0.76, "mean_absolute_difference_as_percent_of_the_mean_size": 51.8, "mean_absolute_difference_in_changes_between_members_as_percent_of_their_mean_size": 18.1}, "LDA against r²SCAN+rVV10": {"on_each_member's_sign": {"agree": 2, "disagree": 0}, "on_each_pair's_order": {"agree": 1, "disagree": 0}, "mean_difference": -0.734, "mean_absolute_difference_as_percent_of_the_mean_size": 50.0, "mean_absolute_difference_in_changes_between_members_as_percent_of_their_mean_size": 48.4}, "HSE06 against r²SCAN+rVV10": {"on_each_member's_sign": {"agree": 2, "disagree": 0}, "on_each_pair's_order": {"agree": 1, "disagree": 0}, "mean_difference": 0.245, "mean_absolute_difference_as_percent_of_the_mean_size": 16.7, "mean_absolute_difference_in_changes_between_members_as_percent_of_their_mean_size": 12.1}}}]}